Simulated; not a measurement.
{"formula": "C13H13F2NO5", "space_group": "P-1", "property": "effective masses", "method": {"name": "r²SCAN+rVV10 without spin–orbit coupling or phonons, as the bare bands' conductivity masses, averaged over each edge's carriers at 300 K", "program": "The DFT code and BoltzTraP2 26.3.1"}, "notes": ["A carrier's mass is the harmonic mean over directions.", "The distance to the next band is the least at one k-point, among the states within 0.1 eV of the edge.", "A density-of-states mass gives the effective density of states at 300 K, and can lie under the conductivity mass where a band isn't parabolic.", "Values are capped at 50 mₑ. A heavier mass is only rough, and the interpolation's noise can make it far too light.", "Coordinates of k are in the reciprocal axes of the conventional cell.", "The remaining notes are on the crystal's structure and ground state.", "In a crystal of molecules, the gap in r²SCAN+rVV10 was typically 35 to 45% narrower than by G₀W₀ in our tests."], "structure": {"cell": {"a": 5.385, "b": 9.427, "c": 12.201, "alpha": 81.59, "beta": 81.2, "gamma": 83.25}, "sites": [["C", "2i", 0.0008, 0.4046, 0.3891], ["C", "2i", 0.0531, 0.0559, 0.7948], ["C", "2i", 0.0297, 0.9671, 0.3142], ["C", "2i", 0.1, 0.7686, 0.4533], ["C", "2i", 0.1154, 0.7848, 0.8606], ["C", "2i", 0.1425, 0.1623, 0.5241], ["C", "2i", 0.1744, 0.6463, 0.5211], ["C", "2i", 0.224, 0.9323, 0.8444], ["C", "2i", 0.2373, 0.8517, 0.353], ["C", "2i", 0.2401, 0.3368, 0.0514], ["C", "2i", 0.2442, 0.3367, 0.3674], ["C", "2i", 0.318, 0.2125, 0.4354], ["C", "2i", 0.3979, 0.3364, 0.9386], ["H", "2i", 0.0851, 0.0757, 0.3099], ["H", "2i", 0.1147, 0.9321, 0.1432], ["H", "2i", 0.1051, 0.4319, 0.0575], ["H", "2i", 0.1472, 0.1548, 0.7838], ["H", "2i", 0.3159, 0.784, 0.2883], ["H", "2i", 0.2793, 0.3485, 0.8723], ["H", "2i", 0.361, 0.5908, 0.5059], ["H", "2i", 0.3535, 0.3267, 0.1195], ["H", "2i", 0.3755, 0.3815, 0.2985], ["H", "2i", 0.393, 0.9013, 0.375], ["H", "2i", 0.5048, 0.1569, 0.4198], ["H", "2i", 0.4774, 0.7632, 0.0649], ["H", "2i", 0.5142, 0.4264, 0.9222], ["O", "2i", 0.0821, 0.5792, 0.2388], ["O", "2i", 0.0995, 0.2097, 0.0712], ["O", "2i", 0.1874, 0.0429, 0.5964], ["O", "2i", 0.2154, 0.684, 0.8141], ["O", "2i", 0.287, 0.4059, 0.6616], ["N", "2i", 0.0724, 0.4665, 0.6824], ["F", "2i", 0.2714, 0.96, 0.9459], ["F", "2i", 0.4537, 0.9184, 0.78]], "relaxed_in": "r²SCAN+rVV10", "starting_structure": "a measured one from the Crystallography Open Database"}, "values": {"electron_mass_mₑ": 12, "electron_masses_by_direction_mₑ": {"at 4° from a": 5.5, "at 10° from the normal to the ac plane": 17, "normal to the ab plane": "over 50"}, "electron_density_of_states_mass_mₑ": 6.5, "effective_density_of_conduction_states_at_300_K_per_cm3": 4.1e+20, "conduction_bottom_at": "zone-boundary point k = (0.5, 0, 0)", "distance_to_the_next_conduction_band_eV": 0.1, "hole_mass_mₑ": 13, "hole_masses_by_direction_mₑ": {"at 9° from the normal to the ac plane": 7.6, "at 6° from a": 10, "normal to the ab plane": "over 50"}, "hole_density_of_states_mass_mₑ": 10, "effective_density_of_valence_states_at_300_K_per_cm3": 7.9e+20, "valence_top_at": "zone-boundary point k = (0, 0.5, 0)", "distance_to_the_next_valence_band_eV": 0.03}, "ground_state": {"method": "r²SCAN+rVV10", "program": "dft", "energy_above_hull_meV_per_atom": 336, "magnetic_order": "none"}, "notes_on_the_results": {"notes": ["Electrons, whose edge lies at the zone-boundary point k = (0.5, 0, 0): 5.46 mₑ at 4° from a, 16.7 at 10° from the normal to the ac plane and 66 normal to the ab plane, with a harmonic mean of 11.6. Their density-of-states mass, with all bands and valleys, is 6.48 mₑ. At the edge's own wavevector, the next band lies 0.17 eV higher. Among the states within 0.1 eV of the edge, that vertical distance falls to about 0.10 eV.", "Holes, whose edge lies at the zone-boundary point k = (0, 0.5, 0): 7.61 mₑ at 9° from the normal to the ac plane, 10.0 at 6° from a and 690 normal to the ab plane, with a harmonic mean of 12.9. Their density-of-states mass, with all bands and valleys, is 9.96 mₑ. At the edge's own wavevector, the next band lies 0.22 eV lower. Among the states within 0.1 eV of the edge, that vertical distance falls to about 0.03 eV.", "The remaining notes are on the crystal's structure and ground state.", "Its volume ends 6% smaller than in the measured structure from which it began. The calculation leaves out thermal and zero-point expansion."], "on_the_method": {"known_error": "We have no test on crystals of molecules or on bands as narrow as its electrons' and holes', whose masses depend strongly on the functional, and whose real carriers often hop as small polarons."}}, "run_times": {"this_property": ["r²SCAN+rVV10 single point with band energies, 6 runs (68 atoms, 16 k-points): from 8 s (bands at 1 k-point) to 60 s (bands at 320 k-points) on 16 vCPUs, summing to 3.7 min.", "BoltzTraP2, band interpolation and Boltzmann transport (68 atoms, 4 bands, 583 irreducible k-points): 6 s on 4 vCPUs (AMD EPYC).", "Together these used 59 vCPU-minutes."]}}